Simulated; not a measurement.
{"formula": "Sr2TiIrO6", "space_group": "C2/m", "property": "plasma frequency and Fermi velocity", "method": {"name": "r²SCAN", "program": "The DFT code and BoltzTraP2 26.3.1", "known_error": "In our tests on 28 metals, its plasma frequencies missed the measured ones by 13% in the median and were mostly too high, most of all in the magnets Fe and FeSn, at 1.7 and 2.6 times the measured."}, "notes": ["BoltzTraP2 interpolated the bands from 7202 irreducible k-points. The sums over the Fermi surface are at 300 K, without spin–orbit coupling. The plasma frequency is Drude's, unscreened. All electrons are taken to have one mean free path λ, which isn't calculated. Correlations that make electrons heavier are left out.", "These are the figures of the magnetic order that is given, and can change much with that order.", "The remaining notes are on the crystal's structure and ground state.", "Without a U, r²SCAN can turn an insulating oxide or halide with moments into a metal.", "r²SCAN can give a metal moments that are too large, or that the real one lacks, and can choose the wrong order."], "caution": "The crystal's structure or ground state is in some doubt; see the notes after the results.", "values": {"plasma_frequency_eV": 2.31, "rms_fermi_velocity_1e5_m_per_s": 3.03, "resistivity_times_mean_free_path_1e-16_ohm_m2": 28.9, "lowest_plasma_frequency_eV": 2.3, "highest_plasma_frequency_eV": 2.33, "resistivity_times_mean_free_path_along_best_axis_1e-16_ohm_m2": 28.8, "resistivity_times_mean_free_path_along_worst_axis_1e-16_ohm_m2": 29.2, "spin_polarisation_of_current_percent": -100}, "structure": {"cell": {"a": 9.602, "b": 5.538, "c": 5.563, "beta": 125.4}, "sites": [["Sr", "4i", 0.2498, 0, 0.7505], ["Ti", "2a", 0, 0, 0], ["Ir", "2d", 0, 0.5, 0.5], ["O", "4i", 0.2474, 0, 0.2802], ["O", "8j", 0.0167, 0.2477, 0.7695]], "relaxed_in": "r²SCAN", "starting_structure": "a calculated one, made by putting other elements into a structure from the Materials Project or the Crystallography Open Database and relaxing it with the learned potential PET-OMat"}, "ground_state": {"method": "r²SCAN", "program": "dft", "energy_above_hull_meV_per_atom": 0, "magnetic_order": "ferromagnetic"}, "notes_on_the_results": {"notes": ["The plasma frequency is 2.33 eV along b, 2.30 normal to the ab plane and 2.30 along a, with a root mean square of 2.31.", "The resistivity times λ is 29.2 × 10⁻¹⁶ Ω m² at 12° from c and 28.8 across that direction, with a harmonic mean of 28.9.", "The mean plasma frequency is 0.06 eV for the majority spin and 2.31 eV for the minority spin, which add in squares. In these sums the two spins have 0.00 and 0.27 states per eV and atom. With one relaxation time, the current's spin polarisation is 100%, in favour of the minority spin.", "The remaining notes are on the crystal's structure and ground state.", "The crystal's relaxation began in space group P-1 with 10 atoms in the primitive cell, and ended within 0.03 Å of the higher symmetry of space group C2/m.", "The moments vanish in a run with spin–orbit coupling, so the magnetic order that is given may exist only without it."]}, "run_times": {"this_property": ["r²SCAN single point with band energies, 15 runs (10 atoms, 960 k-points, spin-polarised): from 36 s (bands at 320 k-points) to 56 s (bands at 1,029 k-points) on 16 vCPUs (AMD EPYC), summing to 12 min.", "BoltzTraP2, band interpolation and Boltzmann transport, 3 runs (10 atoms, 5 bands): from 4 s (365 irreducible k-points) to 25 s (2,457 irreducible k-points) on 4 vCPUs (AMD EPYC), summing to 34 s.", "BoltzTraP2, band interpolation and Boltzmann transport (10 atoms, 5 bands, 7,202 irreducible k-points): 2.1 min on 32 vCPUs (AMD EPYC).", "Together these used 4.3 vCPU-hours."]}}